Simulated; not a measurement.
{"formula": "BaCa(CO3)2", "space_group": "P2_1/m", "property": "band gap", "method": {"name": "HSE06, without phonons or spin–orbit coupling, but for the values that name the coupling", "program": "dft"}, "notes": ["Coordinates of k are in the reciprocal axes of the conventional cell."], "structure": {"cell": {"a": 6.541, "b": 5.249, "c": 8.093, "beta": 106.22}, "sites": [["Ba", "2e", 0.2102, 0.25, 0.3518], ["Ca", "2e", 0.3038, 0.25, 0.8767], ["C", "2e", 0.7478, 0.25, 0.399], ["C", "2e", 0.7531, 0.25, 0.8854], ["O", "2e", 0.6402, 0.25, 0.5086], ["O", "2e", 0.9374, 0.25, 0.8638], ["O", "4f", 0.1923, 0.5382, 0.6538], ["O", "4f", 0.3475, 0.5394, 0.1063]], "relaxed_in": "r²SCAN", "starting_structure": "a calculated one from the Materials Project"}, "values": {"band_gap_eV": 6.72, "gap_type": "indirect", "valence_top_at": "zone-boundary point k = (0.5, 0, 0)", "conduction_bottom_at": "zone-boundary point k = (0.5, 0, −0.5)", "least_direct_gap_eV": 6.77, "least_direct_gap_at": "zone-boundary point k = (0.5, 0, −0.5)", "band_gap_with_spin_orbit_eV": 6.72}, "ground_state": {"method": "r²SCAN", "program": "dft", "energy_above_hull_meV_per_atom": 0, "band_gap_eV": 5.4, "magnetic_order": "none"}, "notes_on_the_results": {"notes": ["Spin–orbit coupling doesn't change the gap in r²SCAN on this structure, and so is taken not to change HSE06's.", "The remaining notes are on the crystal's structure and ground state.", "The crystal's relaxation began in space group P2_1 with 20 atoms in the primitive cell, and ended within 0.03 Å of the higher symmetry of space group P2_1/m."], "on_the_method": {"known_error": "In our tests on 19 crystals other than halides to which it gave over 6 eV, HSE06 missed the measured gap, mostly an edge of absorption, by 0.65 eV on average, and was usually too narrow."}}, "run_times": {"this_property": ["HSE06 single point with band energies (20 atoms, 24 k-points, bands at 3 k-points): 19 s on 16 vCPUs (AMD EPYC).", "r²SCAN+SOC single point with band energies (20 atoms, 36 k-points, with a search for the band edges over many further k-points): 26 s on 16 vCPUs (AMD EPYC).", "Together these used 12 vCPU-minutes.", "Of these, the runs added for a study of the band edges with spin–orbit coupling (methods run: r²SCAN+SOC) used 6.9 vCPU-minutes.", "A calculation may also rest on runs that weren't added for it."]}}